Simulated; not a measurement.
{"formula": "Y4RhPd2", "space_group": "R-3m", "property": "relaxed structure and formation energy", "method": {"name": "r²SCAN", "program": "dft", "known_error": "On alloys and other crystals with few anions or none in our tests, it missed measured formation enthalpies by 0.05 eV per atom and volumes by 1.5% on average. Its competing phases and elements may have used any of our builds. Put on one zero, their energies agreed within 0.13 meV per atom in nine of ten, but about one magnetic run in fifty ended in another state."}, "notes": ["A learned potential took the relaxation's first steps, and DFT finished it. No distortion of lower symmetry was looked for, except any that an order of spins or orbitals brings, so the crystal may be unstable against one.", "The hull is built from a list of measured and predicted phases of these elements, in the same method. Most of those were relaxed by a learned potential and then loosely by DFT, which in a few left the potential's cell as it was.", "In our tests the cohesive energies of 22 transition metals missed by 0.4 eV per atom on average, and a compound carries its elements' errors in proportion.", "The states at the Fermi level are averaged over about 0.1 eV.", "A label such as Y1 counts that element's sites, in the structure's order.", "The formation energy is relative to hcp Y (ferromagnetic in r²SCAN, unlike the real metal; the moments lower that metal by about 40 meV per Y atom), fcc Rh and fcc Pd (ferromagnetic in r²SCAN, unlike the real metal; the moments lower that metal by about 10 meV per Pd atom).", "Our list of phases has no other structure of this formula, so none was compared."], "structure": {"cell": {"a": 4.867, "c": 24.181}, "sites": [["Y", "6c", 0, 0, 0.1233], ["Y", "6c", 0, 0, 0.3739], ["Rh", "3a", 0, 0, 0], ["Pd", "6c", 0, 0, 0.2502]], "relaxed_in": "r²SCAN", "before_relaxation": {"source": "a calculated one from the Alexandria database", "space_group": "R-3m", "cell": {"a": 4.9, "c": 24.212}, "sites": [["Y", "6c", 0, 0, 0.1236], ["Y", "6c", 0, 0, 0.3741], ["Rh", "3a", 0, 0, 0], ["Pd", "6c", 0, 0, 0.2498]]}}, "values": {"formation_energy_eV_per_atom": -0.743, "energy_above_hull_meV_per_atom": 70, "cohesive_energy_eV_per_atom": 5.05, "band_gap_eV": 0.0, "states_at_fermi_level_per_eV_per_atom": 0.53, "unenhanced_sommerfeld_coefficient_mJ_per_K2_per_mol_of_atoms": 1.26, "density_g_per_cm3": 6.74, "volume_Å3_per_atom": 23.62, "magnetic_order": "none", "dimensions_of_bonding": 3, "is_polar": false, "nearest_neighbours_Å": {"Y–Pd": 2.97, "Y–Rh": 2.98}, "neighbours": {"Y1": "4 Pd (3 at 2.97 and 1 at 3.07 Å), 1 Rh at 2.98 Å and 6 Y (3 at 3.45 and 3 at 3.51 Å)", "Y2": "3 Rh at 2.98 Å, 4 Pd at 2.99 Å and 6 Y (3 at 3.43 and 3 at 3.45 Å)", "Rh": "8 Y at 2.98 Å and 6 Pd at 3.46 Å", "Pd": "8 Y (3 at 2.97, 4 at 2.99 and 1 at 3.07 Å) and 3 Rh at 3.46 Å"}, "lowest_mixture_of_other_formulas": [{"formula": "YPd", "space_group": "Cmcm", "share_of_atoms": 0.571, "formation_energy_eV_per_atom": -0.921, "structure_is_from": "the Materials Project"}, {"formula": "Y7Rh3", "space_group": "Pnma", "share_of_atoms": 0.238, "formation_energy_eV_per_atom": -0.613, "structure_is_by_analogy": true}, {"formula": "Y5Rh3", "space_group": "P4/ncc", "share_of_atoms": 0.191, "formation_energy_eV_per_atom": -0.737, "structure_is_by_analogy": true}], "energy_above_that_mixture_meV_per_atom": 70}, "notes_on_the_results": {"notes": ["No lower state came from starting with parallel spins."]}, "run_times": {"relaxation_and_ground_state": ["The learned potential PET-MAD, first guess at the structure, which DFT may not use (7 atoms): 11 s on 4 vCPUs (AMD EPYC).", "r²SCAN single point, 5 runs (7 atoms): from 14 s (196 k-points, light settings) to 30 s (196 k-points, spin-polarised, light settings) on 4 vCPUs (Intel Xeon), summing to 1.9 min.", "r²SCAN relaxation (7 atoms, 256 k-points, 7 steps): 39 s on 4 vCPUs (Intel Xeon).", "r²SCAN single point with band energies (7 atoms, 256 k-points, bands at 154 k-points): 29 s on 4 vCPUs (Intel Xeon).", "Together these used 13 vCPU-minutes."]}}